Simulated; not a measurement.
{"formula": "Ca2ZrPt7P3", "space_group": "I-4m2", "property": "electric field gradients and quadrupole couplings", "method": {"name": "r²SCAN", "program": "dft", "known_error": "In our tests on 74 crystals, 83 quadrupole couplings of various elements lay typically 10% from the measured ones, and within 25% four times in five, though small ones can be far off."}, "notes": ["The gradients are for atoms at rest. Vzz is the tensor's principal value of largest size. A coupling is the size of eQVzz/h, for the isotope's tabulated quadrupole moment Q (Stone, IAEA, INDC(NDS)-0833, 2021). A site's number counts its element's sites in the structure's order.", "Spin–orbit coupling is left out, which can move the gradients at and beside Pt. In our tests it moved some heavy elements' by next to nothing, and Bi's in Bi₂Se₃ by over half."], "caution": "Some of these results are doubtful; see the notes after them.", "values": {"sites": {"Ca": {"Vzz_1e21_V_per_m2": -0.6, "asymmetry": 0.11, "Vzz_axis": "at right angles to c", "isotope": "43Ca", "quadrupole_coupling_size_MHz": 0.587, "highest_NQR_line_MHz": 0.126}, "Zr": {"Vzz_1e21_V_per_m2": -0.35, "asymmetry": 0.0, "isotope": "91Zr", "quadrupole_coupling_size_MHz": 1.49, "highest_NQR_line_MHz": 0.448}, "Pt1": {"Vzz_1e21_V_per_m2": null}, "Pt2": {"Vzz_1e21_V_per_m2": null}, "Pt3": {"Vzz_1e21_V_per_m2": null}, "Pt4": {"Vzz_1e21_V_per_m2": null}, "P1": {"Vzz_1e21_V_per_m2": 1.51, "asymmetry": 0.0}, "P2": {"Vzz_1e21_V_per_m2": -0.33, "asymmetry": 0.86}}}, "structure": {"cell": {"a": 4.058, "c": 27.242}, "sites": [["Ca", "4e", 0, 0, 0.1681], ["Zr", "2a", 0, 0, 0], ["Pt", "2b", 0, 0, 0.5], ["Pt", "4e", 0, 0, 0.2919], ["Pt", "4f", 0, 0.5, 0.0732], ["Pt", "4f", 0, 0.5, 0.5743], ["P", "2c", 0, 0.5, 0.25], ["P", "4e", 0, 0, 0.3761]], "relaxed_in": "r²SCAN", "starting_structure": "a guess, made by putting other elements into another crystal's structure, and relaxing or resizing it with learned potentials"}, "ground_state": {"method": "r²SCAN", "program": "dft", "energy_above_hull_meV_per_atom": 0, "magnetic_order": "none"}, "notes_on_the_results": {"notes": ["In 10²¹ V/m², Vzz comes out as −5.72 (asymmetry 0.00) at Pt1, +44.4 (asymmetry 0.54) at Pt2, +3.67 (asymmetry 0.11) at Pt3 and +3.09 (asymmetry 0.77) at Pt4. That isn't given as a value, since it's what is left of large parts that cancel, on which our codes have disagreed.", "Among the atoms of Ca, Vzz lies along 2 different directions.", "At Zr, P1 and P2, a coarser mesh of k-points may change the gradient by up to a quarter, or by 0.04 × 10²¹ V/m² where it is small.", "Where the asymmetry is near 1, Vzz's sign and axis say little."]}, "run_times": {"this_property": ["r²SCAN single point with electric field gradients (13 atoms, 1,024 k-points): 25 s on 16 vCPUs (AMD EPYC).", "r²SCAN single point with electric field gradients (13 atoms, 400 k-points): 39 s on 4 vCPUs (AMD EPYC).", "Together these used 9.3 vCPU-minutes."]}}